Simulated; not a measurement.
{"formula": "NaNdSe2", "space_group": "R-3m", "property": "Seebeck coefficient against doping and temperature", "of": {"carriers": "holes"}, "method": {"name": "Boltzmann equation at a constant relaxation time, on HSE06's bands without spin–orbit coupling, as our own script fitted them to its levels and r²SCAN's", "program": "Our DFT code and BoltzTraP2 26.3.1", "known_error": "In our only tests with gaps over 1 eV in r²SCAN, on three oxides and TiCoSb, whose gaps reach 2.2 eV, it fell short of all 14 measured coefficients, typically by a third. Those tests were with spin–orbit coupling."}, "notes": ["BoltzTraP2 interpolated the bands from 378 k-points that symmetry leaves distinct, and misses further points near the edges by about 2 meV.", "Each mass is that of one parabolic band with as many holes and the same conductivity or Seebeck coefficient.", "The values without an axis are for grains of all orientations side by side.", "While one sign of carrier conducts, the coefficient depends on how the relaxation time changes with energy, and not on its length. The second set of values has scattering in proportion to the density of states, which in doped crystals missed measurements by more, nearly always falling short, and sometimes had the wrong sign.", "Doping only moves the Fermi level in the static crystal's bands, which is crude at 10²¹ per cm³. Phonon drag and polarons are left out, and whether the crystal can be so doped or so heated isn't calculated.", "The remaining notes are on the crystal's structure and ground state.", "Nd is calculated as trivalent, with its 4f electrons held in the core, so their moment and levels are left out. Its PAW file is pslibrary's, regenerated with an added f projector that was set by agreement with VASP.", "The gap in r²SCAN+rVV10 is usually too narrow, but the 4f levels that are left out, above all Pr's and Tb's, can really lie inside a wide gap, and make the real one narrower still."], "caution": "Some of these results are doubtful; see the notes after them.", "values": {"net_doping_per_cm3": [1e+18, 1e+19, 1e+20, 1e+21], "seebeck_coefficient_microvolt_per_K": {"300 K": [614, 416, 222, 70], "600 K": [697, 499, 302, 124], "900 K": [747, 548, 351, 164]}, "seebeck_coefficient_with_scattering_by_density_of_states_microvolt_per_K": {"300 K": [586, 388, 195, 43], "600 K": [659, 460, 264, 86], "900 K": [701, 503, 306, 119]}, "seebeck_coefficient_by_axis_microvolt_per_K": {"a": {"300 K": [649, 451, 253, 82], "600 K": [724, 526, 328, 139], "900 K": [769, 570, 372, 179]}, "c": {"300 K": [587, 388, 193, 46], "600 K": [660, 462, 266, 91], "900 K": [707, 509, 312, 128]}}, "conductivity_over_relaxation_time_1e18_per_ohm_m_s": {"300 K": [0.027, 0.27, 2.6, 26], "600 K": [0.026, 0.26, 2.6, 25], "900 K": [0.025, 0.25, 2.4, 23]}, "conductivity_over_relaxation_time_by_axis_1e18_per_ohm_m_s": {"a": {"300 K": [0.018, 0.18, 1.9, 25], "600 K": [0.022, 0.22, 2.3, 25], "900 K": [0.024, 0.24, 2.4, 25]}, "c": {"300 K": [0.044, 0.44, 4.1, 26], "600 K": [0.033, 0.33, 3.2, 23], "900 K": [0.026, 0.26, 2.6, 20]}}, "fermi_level_below_the_valence_band_top_eV": {"300 K": [-0.13, -0.07, 0.0, 0.13], "600 K": [-0.3, -0.18, -0.06, 0.12], "900 K": [-0.5, -0.32, -0.13, 0.09]}, "conductivity_mass_in_electron_masses": {"300 K": [1.1, 1.1, 1.1, 1.1], "600 K": [1.1, 1.1, 1.1, 1.1], "900 K": [1.1, 1.1, 1.2, 1.2]}, "seebeck_mass_in_electron_masses": {"300 K": [2.6, 2.5, 2.5, 2.4], "600 K": [2.4, 2.4, 2.4, 2.4], "900 K": [2.4, 2.4, 2.4, 2.3]}, "highest_power_factor_over_relaxation_time_1e10_W_per_m_K2_s": {"300 K": 15, "600 K": 39, "900 K": 63}, "doping_at_that_power_factor_per_cm3": {"300 K": 3e+20, "600 K": 7e+20, "900 K": 1e+21}, "seebeck_coefficient_at_that_power_factor_microvolt_per_K": {"300 K": 140, "600 K": 145, "900 K": 164}, "gap_of_these_bands_eV": 2.51}, "structure": {"cell": {"a": 4.248, "c": 20.638}, "sites": [["Na", "3a", 0, 0, 0], ["Nd", "3b", 0, 0, 0.5], ["Se", "6c", 0, 0, 0.2468]], "relaxed_in": "r²SCAN+rVV10", "starting_structure": "a calculated one from the Materials Project"}, "ground_state": {"method": "r²SCAN+rVV10", "program": "our DFT code", "energy_above_hull_meV_per_atom": 0, "magnetic_order_without_4f_moments": "none"}, "notes_on_the_results": {"notes": ["The bands are r²SCAN's, corrected by a fit to HSE06's own levels at 56 k-points. Near the edges the fit misses a point that is left out of it by about 1 meV, on average.", "The bands have a gap of 2.51 eV, against a gap of 2.10 eV in r²SCAN. The 4f electrons of Nd are held in the core. That leaves out their moments, which would scatter the carriers, and their levels, which may lie in the gap and trap them.", "Within 0.3 eV of their top, the valence bands have maxima at Γ (one valley, shared by 3 bands).", "These bands leave out spin–orbit coupling, which our DFT code can't give with the PAW files that we made to hold 4f in the core. It would change the coefficient wherever it splits or moves a band's edge, and may well split the holes', which several bands share. In VASP's r²SCAN, the bands have a gap of 1.97 eV with it, and a gap of 2.12 eV without.", "The highest power factor is sought among the dopings of 10¹⁷ to 10²¹ per cm³ that give the coefficient the carriers' own sign, and leave the Fermi level within 0.5 eV of the gap. At 900 K it is still rising at one of those limits."]}, "run_times": {"this_property": ["Our DFT code, r²SCAN single point, 2 runs (4 atoms): 6 s (108 k-points) and 7 s (392 k-points) on 4 vCPUs (AMD EPYC).", "Our DFT code, r²SCAN single point with band energies, 7 runs (4 atoms, 108 k-points): from 5 s (bands at 8 k-points) to 11 s (bands at 187 k-points) on 4 vCPUs (AMD EPYC), summing to 49 s.", "Gaussian-process model of a hybrid's correction to the bands, 3 runs: 1 s each on 4 vCPUs (Intel Xeon), summing to 3 s.", "Our DFT code, HSE06 single point with band energies, 2 runs (4 atoms, 49 k-points, light settings): 59 s (bands at 20 k-points) and 78 s (bands at 28 k-points) on 16 vCPUs (AMD EPYC).", "BoltzTraP2, band interpolation and Boltzmann transport (4 atoms, 4 bands, 378 irreducible k-points): 5 s on 4 vCPUs (Intel Xeon).", "BoltzTraP2, band interpolation and search for valleys (4 atoms, 4 bands, 378 irreducible k-points): 4 s on 4 vCPUs (Intel Xeon).", "Together these used 41 vCPU-minutes."]}}